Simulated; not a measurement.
{"formula": "La2Ni4SnSb3", "space_group": "P-4m2", "property": "Mössbauer parameters", "of": {"nucleus": "121Sb"}, "method": {"name": "r²SCAN", "program": "dft", "known_error": "In our tests its isomer shifts missed 16 measured ones by 0.5 mm/s on average, and its quadrupole couplings missed 83 measured ones of various elements, three of them Sb's, by 10% in the median."}, "notes": ["The parameters are for atoms at rest. Velocities are for the γ ray of 37.13 keV. The coupling is eQVzz, for the ground level's tabulated quadrupole moment Q of −543 mb (Stone, IAEA, INDC(NDS)-0833, 2021). A site's number counts its element's sites in the structure's order.", "The isomer shift is against InSb, from the density at the nucleus by a straight line that is fitted to the measured shifts of 16 sites. In our tests that line put InSb itself at +0.47 mm/s, and not at zero. How well it ranks similar crystals hasn't been tested.", "Spin–orbit coupling is left out, which can move the gradients at and beside Sn and Sb. In our tests it moved some heavy elements' by next to nothing, and Bi's in Bi₂Se₃ by over half."], "structure": {"cell": {"a": 4.451, "c": 10.166}, "sites": [["La", "2g", 0, 0.5, 0.2388], ["Ni", "1a", 0, 0, 0], ["Ni", "1b", 0.5, 0.5, 0], ["Ni", "2g", 0, 0.5, 0.6252], ["Sn", "1c", 0.5, 0.5, 0.5], ["Sb", "1d", 0, 0, 0.5], ["Sb", "2g", 0, 0.5, 0.8742]], "relaxed_in": "r²SCAN", "starting_structure": "a calculated one from the Alexandria database"}, "values": {"sites": {"Sb1": {"isomer_shift_mm_per_s": 1.12, "quadrupole_coupling_mm_per_s": 7.96, "Vzz_1e21_V_per_m2": -18.2, "asymmetry": 0, "Vzz_axis": "along c"}, "Sb2": {"isomer_shift_mm_per_s": 2.19, "quadrupole_coupling_mm_per_s": -0.92, "Vzz_1e21_V_per_m2": 2.09, "asymmetry": 0.23, "Vzz_axis": "along c (towards a neighbouring Ni)"}}, "mean_isomer_shift_mm_per_s": 1.83}, "ground_state": {"method": "r²SCAN", "program": "dft", "energy_above_hull_meV_per_atom": 6, "magnetic_order": "none"}, "notes_on_the_results": {"notes": ["By Löwdin's projections, Sb1's valence shell holds 1.57 s and 3.52 p electrons, of which the p orbital along the axis of Vzz holds 1.31 electrons, and the two across it 1.10 each on average; Sb2's valence shell holds 1.54 s and 3.76 p electrons, of which the p orbital along the axis of Vzz holds 1.24 electrons, and the two across it 1.26 each on average. These counts move charge from anions to cations, so they compare only between sites with like neighbours, and to about 0.03 electron. In our tests such counts followed large changes of a gradient, but not always those of about 10%. In a few test crystals an s electron was worth about −19 mm/s of shift, and a p electron +1."]}, "run_times": {"this_property": ["r²SCAN single point with electric field gradients, 2 runs (10 atoms): 27 s (968 k-points) and 50 s (1,960 k-points) on 16 vCPUs (AMD EPYC).", "r²SCAN single point (10 atoms, 432 k-points): 60 s on 4 vCPUs (AMD EPYC).", "Together these used 25 vCPU-minutes."]}}